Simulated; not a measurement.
{"formula": "Ba8Sn2Ge", "space_group": "C2/m", "property": "magnetic ground state among collinear orders", "method": {"name": "r²SCAN", "program": "dft", "known_error": "On metals with no moment on V to Ni or in an f shell in our tests, it told rightly whether a magnet has a net moment or is an antiferromagnet in 4 of 7, gave moments to 7 of 18 that have no magnetic order, and made weak magnets' moments several times too large. Its competing phases and elements may have used any of our builds. Put on one zero, their energies agreed within 0.13 meV per atom in nine of ten, but about one magnetic run in fifty ended in another state."}, "notes": ["The moments are spins alone, and a site's is that within a sphere whose radius is about 0.4 of its atom's shortest bond.", "A label such as Ba1 counts that element's sites, in the structure's order.", "The values with spin–orbit coupling rest on a further run, with no atom moved and the spins started along c. All the others leave it out.", "The polarisation is averaged over about 0.1 eV."], "caution": "Some of these results are doubtful; see the notes after them.", "values": {"magnetic_order": "ferromagnetic", "kind_of_order_is_decided_in_this_method": false, "net_moment_μB_per_formula_unit": 3.83, "magnetisation_T": 0.089, "site_moments_μB": {"Ba1": 0.18, "Ba2": 0.1, "Ba3": 0.15, "Ba4": 0.11, "Ge": -0.08}, "spin_polarisation_at_fermi_level_percent": 59, "with_spin_orbit": {"sizes_of_spin_moments_μB": {"Ba": 0.14}, "net_spin_moment_μB_per_formula_unit": 3.87}, "without_it_on_the_same_k_points": {"sizes_of_spin_moments_μB": {"Ba": 0.14}, "net_spin_moment_μB_per_formula_unit": 3.87}, "list_of_orders": [{"order": "parallel spins", "energy_meV_per_magnetic_atom": 0}, {"order": "spins opposed in all of the Ba1–Ba1 pairs at 6.99 Å and none at 7.61 Å", "energy_meV_per_magnetic_atom": 2.1}, {"order": "spins opposed in none of the Ba1–Ba1 pairs at 6.99 Å and all at 7.61 Å", "energy_meV_per_magnetic_atom": 5.1}, {"order": "no moments", "energy_meV_per_magnetic_atom": 32}]}, "structure": {"cell": {"a": 22.668, "b": 5.753, "c": 7.992, "beta": 106.1}, "sites": [["Ba", "4i", 0.0897, 0, 0.4334], ["Ba", "4i", 0.1578, 0, 0.9735], ["Ba", "4i", 0.28, 0, 0.6809], ["Ba", "4i", 0.4701, 0, 0.1885], ["Sn", "4i", 0.3204, 0, 0.2787], ["Ge", "2a", 0, 0, 0]], "relaxed_in": "r²SCAN", "starting_structure": "a calculated one from the Alexandria database"}, "ground_state": {"method": "r²SCAN", "program": "dft", "energy_above_hull_meV_per_atom": 66}, "notes_on_the_results": {"notes": ["By their coarse meshes of k-points, the list's energies can be several meV off.", "The magnetic order is undecided, since the lowest states are too close to rank with confidence. One of them has opposed spins and no net moment, and the values are for another. DFT often gives a metal weak moments that the real one lacks, so this one's may not be real.", "No state is clearly lower than this one, of those found from 14 collinear starts. The list's distances and energies, per Ba, are from rougher runs with fewer k-points, on the structure relaxed from parallel spins. With the two compared states relaxed and with the full k-points, the best other state lies 1.8 meV per Ba higher. Most of the moment lies outside the spheres of the atoms that count as magnetic, so these energies aren't couplings between those atoms' spins. One rougher run, whose opposed spins are slight within the atomic spheres, ended 1.4 meV per Ba above parallel spins, and isn't counted among the other states.", "It isn't a half-metal: the minority spin has a gap of 0.30 eV, but the Fermi level lies 0.29 eV above it."]}}